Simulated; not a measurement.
{"formula": "NbO(AsO4)", "space_group": "P4/n", "property": "point defect", "of": {"defect": "Ti on Nb's site"}, "method": {"name": "r²SCAN supercell at one k-point, searched from several starting structures in PBEsol, relaxed in VASP, given its energies by single points in our DFT code, corrected for its size, and set against HSE06's band edges", "program": "VASP 6.6.1 for the supercells' structures, with our DFT code for their energies, our DFT code for the band edges and the permittivity, and pydefect 0.10.1 for the correction", "known_error": "Twenty-four acceptors' levels were 0.26 eV from measured ones on average, and mostly too deep; formation energies were 0.5 eV off for Schottky and Frenkel pairs, nearly all in halides, and a like calculation of neutral oxygen vacancies was 0.8 eV off. All those tests but the oxygen vacancies' had VASP's energies for the supercells, and not our DFT code's. The cells weren't relaxed again in our DFT code, which would usually change the energies only slightly. A capture's relaxation and emission peak are more sensitive to that."}, "notes": ["Charges from +3 to −1 were calculated, in a supercell of 84 atoms whose images lie 10.1 Å apart. There, at one mean-value k-point, away from Γ, VASP relaxed 18 defect structures with PBEsol, and then, with r²SCAN, the best at each charge that the defect held. A relaxation stops, often at its first step in the second functional, once it is predicted to gain under 4 meV more in the first or 8 meV in the second, and that gain is counted. One that runs out of steps may have up to 50 meV left. The size correction (after Kumagai and Oba) uses a static permittivity of 7.8 to 16.2 by axis.", "Where Ti has a partly filled d or f shell, its levels are less sure, since r²SCAN misplaces such a shell.", "Only the nearest neighbours are listed, so longer bonds may be left out. In such a compound of Nb, HSE06's gap may be too wide as well as too narrow, and the levels' depths err with it. The edges' error also passes into the formation energies of charged states, and of those with a shallow or localised carrier.", "The remaining notes are on the crystal's structure and ground state.", "In a wide-gap oxide of Ti, V, Nb, Ta, Mo or W, the gap in r²SCAN is typically 0 to 15% below the measured edge of absorption, by our tests."], "structure": {"origin_choice": 2, "cell": {"a": 6.569, "c": 4.083}, "sites": [["Nb", "2c", 0.25, 0.25, 0.2932], ["As", "2a", 0.25, 0.75, 0], ["O", "2c", 0.25, 0.25, 0.7257], ["O", "8g", 0.0464, 0.6974, 0.7675]], "relaxed_in": "r²SCAN", "starting_structure": "a calculated one, made by putting other elements into a structure from the Materials Project or the Crystallography Open Database and relaxing it with the learned potential PET-OMat"}, "values": {"host_band_gap_eV": 4.83, "stable_charges": [2, 0, -1], "further_charges_may_be_stable": true, "transition_levels": [{"charges": "+2/0", "above_valence_band_eV": 1.29, "below_conduction_band_eV": 3.54}, {"charges": "0/-1", "above_valence_band_eV": 1.43, "below_conduction_band_eV": 3.41}], "formation_energy_with_fermi_level_at_valence_band_top_eV": {"+2": -0.73, "+1": null, "0": 1.86, "-1": 3.28}, "formation_energy_with_fermi_level_in_mid_gap_eV": 0.87, "growth_for_these_energies": {"favours_the_defect": "most", "chemical_potentials_from_elements_at_0_K_eV": {"Ti": -7.78, "Nb": -7.54}, "in_equilibrium_with": ["O₂ gas at 1000 K and 1 bar", "solid TiO₂ from the Materials Project", "solid TiAs₂O₇ from the Materials Project"]}, "unpaired_electrons": {"+2": 1, "0": 1, "-1": 0}, "capture_of_a_carrier": {"charge_before": 0, "captures": "electron", "zero_phonon_line_eV": 3.41, "relaxation_energy_eV": 1.56, "mean_phonon_energy_meV": 61, "huang_rhys_factor": null, "classical_barrier_to_nonradiative_capture_eV": null, "emission_peak_if_radiative_eV": 1.85, "emission_width_at_300_K_eV": 0.8}}, "ground_state": {"method": "r²SCAN", "program": "our DFT code", "energy_above_hull_meV_per_atom": 0, "magnetic_order": "none"}, "notes_on_the_results": {"notes": ["Aligned by the mean electrostatic potential, HSE06's valence-band top lies 0.76 eV below r²SCAN's, and its conduction-band bottom 0.46 eV above r²SCAN's, whose gap is 3.61 eV with the supercell's settings. Unless it is said below, a deep level stays put while those edges move, so its depth changes by that edge's shift.", "The formation energies and levels are from single points in our DFT code with r²SCAN, at the same k-point, on the structures that VASP relaxed: the perfect cell's and the defect's at charges of +3, +2, +1, 0 and −1. The elements' energies are our DFT code's too, as the chemical potentials are. The structures, the spins, the orbitals that decide which states count and the relaxation that follows a capture are VASP's. So are r²SCAN's own gap and band edges above, and the energy by which the perfect crystal traps a carrier, which therefore compares only roughly with the energies here.", "The level (+2/0) takes more than one electron at once, but a charge between may be stable, so a negative U isn't shown.", "At a charge of −1, it has 5 O at 1.73 to 1.99 Å, where Nb had 5 O at 1.77 to 1.99 Å. At a charge of 0, with one unpaired electron and 79% of the atoms' spin on one O, it has 6 O at 1.93 to 2.04 Å, where Nb had 5 O at 1.77 to 1.99 Å. At a charge of +2, with one unpaired electron and 85% of the atoms' spin on two O, it has 5 O at 1.77 to 2.15 Å, where Nb had 5 O at 1.77 to 1.99 Å (of which 1 O is now 2.26 Å away), and lies 0.7 Å off the site, and one O atom has moved 1.8 Å off its site, and two O have formed a bond of 1.35 Å.", "At a charge of 0 the defect can capture an electron from the conduction-band bottom, which frees 3.41 eV. The atoms then move, by 2.8 amu^½ Å in mass-weighted distance, and give 1.56 eV to phonons, so the emission peaks at 1.85 eV. Of that relaxation, 0.34 eV is the correction for the cell's size, mostly for the ions' polarisation beyond it. The motion and its forces are only those within the cell. By the forces that set off that motion, the phonons' mean energy is 61 meV. That makes the band 0.73 eV wide at half its height in the cold, and 0.80 eV at 300 K. The classical barrier to capture and the Huang–Rhys factor are too sensitive to the small forces that were left on the initial structure to be given. Any error in HSE06's gap passes into these energies. Stiff modes rule the phonons' mean energy, so a Huang–Rhys factor made from it would be a lower bound. This isn't the light of a transition within Ti's own d or f shells, which wasn't calculated. The electron is taken from its band's edge, though by this method it first traps itself in this crystal, by 0.21 eV, which would lower the zero-phonon line by as much. In our tests in GaN, this method's emission peaks were 0.15 to 0.9 eV too low.", "O₂ is taken as no richer than at 1000 K and 1 bar, and all else is at 0 K. With the Fermi level near enough to the valence-band top, or less than 1.55 eV below the conduction-band bottom, its energy is below zero, so it would form until it had pushed the Fermi level back.", "With two or more holes, this defect may have a lower structure than the search found, since two O atoms can then bond, and not every pair was tried. So the values that this is likeliest to change aren't given, and the others are for the structures that were found."]}, "run_times": {"this_property": ["Our DFT code, r²SCAN single point, 7 runs: from 6 s (14 atoms, 48 k-points) to 72 s (84 atoms, 1 k-point, spin-polarised) on 4 vCPUs, summing to 4.2 min.", "Our DFT code, HSE06 single point with band energies (14 atoms, 45 k-points, bands at 2 k-points): 24 s on 16 vCPUs (Intel Xeon).", "Our DFT code, r²SCAN single point with band energies (14 atoms, 128 k-points, bands at 4 k-points): 11 s on 4 vCPUs (Intel Xeon).", "Our DFT code, r²SCAN DFPT Γ-point phonons, permittivity and Born charges with their ground state (14 atoms, 48 k-points, further k-points of its own for the field's response): 87 s on 4 vCPUs (AMD EPYC).", "pydefect, finite-size charge corrections, 21 runs: 2 to 4 s each on 4 vCPUs, summing to 56 s.", "Its runs, timed or not, include those on the perfect crystal, and any on an element, but not those behind its hull of competing phases."]}}